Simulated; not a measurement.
{"material": "amorphous SiO₂/largely crystalline HfO₂ with an oxide layer of Ag", "family": "dipole layers between amorphous silica and largely crystalline hafnia", "design": {"dopant": "Ag", "codopant": null, "share": 50}, "added_cations_1e14_per_cm2": {"Ag": 7.26}, "method": "Learned potentials made this structure. NEP89 quenched the two films, and PET-MAD relaxed them, and then, with every mass set to 25 u, melted the middle of the stack at 5000 K, held it at 3200 K for 4.5 ps, cooled it to 1400 K in 9 ps and then to 100 K, and relaxed it. r²SCAN at 500 eV (PAW, Γ point, dipole correction) then relaxed it for up to 12 steps, towards 0.12 eV/Å. Atoms tagged 0 stayed where the potentials put them, and those tagged 2 moved as one body. The undoped stacks' and crystalline oxides' values were calculated beforehand in the DFT code, with the same PAW files. A threshold shift is the vacuum step of a blank, which is the same stack with a layer of HfO₂, less this stack's.", "check_against_measurements": "This method missed its check: for six elements, differences between mean shifts were 0.32 V off, where 0.25 was allowed and predicting no change gives 0.44. That supports a large change's direction, and not its size. The other quantities are unchecked. No measured shift was compared for Ag.", "limits": "There is no silicon channel, gate metal or fixed charge, and the layer was put at the interface by hand. The potentials have no explicit long-range electrostatics. PET-MAD's energies favour large dipoles more than r²SCAN's do, so it probably exaggerates differences between layers. The slab's free faces can set its gap. The melt's height is fixed by an assumed volume for each oxide, which the added thickness mostly repeats.", "note": "This is one small glass. Its step scatters from glass to glass by 0.6 to 1.2 V, depending on the layer, so only the mean of many is a prediction. A state's shares are as the DFT code divides it among the atoms, and another division would give other shares.", "zero_of_the_shifts": "The blank only adds HfO₂ to HfO₂, which should shift nothing, yet its vacuum step lies 0.26 ± 0.05 V from that of the stack with no layer, for an unknown cause. So the zero of these shifts is unsure by about that much, and those from the blank were mostly more negative than the measured ones.", "threshold_shift_of_all_cells_V": {"mean": -0.943, "standard_error": 0.082, "cells": 121, "mean_from_the_stack_with_no_layer": -0.669}, "r2SCAN": {"vacuum_step_hafnia_less_silica_eV": 1.401, "slab_gap_eV": 1.305, "highest_filled_state_shares": {"O": 0.53, "Si": 0.0, "Hf": 0.03, "Ag": 0.44}, "lowest_empty_state_shares": {"O": 0.5, "Si": 0.08, "Hf": 0.01, "Ag": 0.42}, "threshold_shift_V": -2.901, "largest_force_left_eV_per_angstrom": 0.076, "dopants": {"Ag": {"effective_coordination_number": 2.79, "oxygen_bond_angstrom": 2.289, "share_of_its_oxygens_on_Si": 0.7, "share_of_its_oxygens_on_Hf": 0.6}}, "Si_O_Si_bridges": 41, "oxygens_on_one_Si": 15, "O_O_bonds": 0}, "structure_from_the_learned_potentials": {"cell_angstrom": [10.5, 10.5, 29.0], "elements": "O Si O O O O Si O O O Si O O O Si O O Si O Si O Si O O O Si O Si Si O Si Si O O O O Si O O O O O Si O O O O O Si Si Si Si O O O O O O O O Si O O Si Si Si O O Si O Si O O Hf O Hf Hf Hf Hf O Hf O Hf Hf O O Hf O Hf O Hf O Hf O O Hf O O O Hf O Hf O O O O O O O O O O Hf O O O O O O O O O O O Hf Hf Hf O Hf O O Hf O O O O Hf O Hf O Hf O O O Ag Ag Ag Ag O Ag Ag O Ag Ag O O", "tags": "010100001001101001000101011101000010001111011110110101011011111010010011112211221221121212112222111112212221122121222111122212211112121112222121111111111111", "positions_angstrom": [[2.121, 7.28, 5.473], [6.387, 8.718, 10.195], [10.264, 1.556, 8.208], [4.029, 3.497, 14.959], [2.691, 8.242, 7.962], [8.355, 8.876, 7.028], [4.831, 10.38, 6.357], [0.05, 10.174, 6.247], [5.979, 1.853, 12.268], [6.27, 8.581, 8.596], [0.687, 0.964, 6.984], [10.233, 8.362, 12.262], [1.524, 2.631, 10.095], [10.127, 7.461, 5.844], [1.169, 8.063, 11.602], [0.096, 8.623, 8.26], [5.405, 4.219, 6.623], [5.048, 6.081, 10.359], [1.073, 3.748, 7.813], [0.381, 2.865, 8.967], [3.674, 9.359, 5.778], [9.012, 2.867, 11.229], [3.021, 3.514, 5.95], [7.81, 6.408, 13.004], [0.8, 4.905, 5.489], [4.751, 4.895, 14.531], [6.187, 4.546, 13.818], [4.059, 2.958, 16.508], [0.868, 6.426, 6.057], [4.108, 10.125, 12.61], [1.425, 3.586, 6.238], [3.498, 0.993, 8.579], [4.831, 1.484, 5.883], [4.603, 10.494, 7.949], [7.79, 8.275, 10.854], [6.742, 6.724, 6.866], [9.913, 8.779, 6.798], [4.023, 2.496, 8.182], [3.421, 0.747, 10.166], [1.913, 4.196, 12.23], [7.89, 4.592, 19.912], [8.13, 3.952, 11.991], [6.857, 8.356, 7.11], [3.544, 5.615, 10.773], [1.902, 6.917, 12.486], [9.596, 3.444, 9.797], [6.073, 5.24, 11.28], [1.055, 6.288, 7.676], [2.771, 5.582, 12.216], [7.087, 5.05, 12.552], [1.317, 7.613, 8.566], [7.81, 6.133, 18.88], [0.813, 2.128, 5.835], [7.655, 7.666, 17.906], [2.126, 0.716, 7.727], [1.857, 9.514, 11.37], [2.215, 1.498, 12.361], [6.137, 9.443, 6.114], [6.186, 10.289, 10.543], [1.2, 7.352, 10.129], [2.991, 0.156, 11.654], [8.23, 1.454, 10.945], [3.854, 5.576, 13.383], [5.452, 5.758, 7.236], [6.908, 0.691, 11.713], [3.242, 7.932, 6.445], [4.287, 6.706, 6.63], [5.209, 7.661, 10.652], [4.372, 2.923, 6.638], [5.309, 5.519, 8.843], [1.39, 2.757, 11.721], [9.383, 5.968, 18.521], [5.502, 1.579, 19.13], [8.367, 8.352, 12.914], [2.62, 3.355, 21.506], [4.371, 4.769, 21.992], [4.434, 5.574, 17.916], [9.732, 3.866, 19.142], [4.37, 10.016, 22.005], [6.125, 5.881, 21.711], [6.319, 8.552, 19.451], [9.619, 3.352, 21.51], [0.87, 4.767, 21.992], [2.748, 8.064, 19.273], [2.596, 9.532, 17.891], [2.62, 0.629, 21.709], [9.633, 8.309, 19.459], [4.369, 8.643, 23.477], [1.001, 0.389, 18.227], [7.866, 3.394, 23.464], [4.415, 0.263, 18.192], [8.228, 8.434, 14.968], [9.621, 2.101, 23.094], [2.62, 8.603, 21.522], [4.367, 3.397, 23.462], [0.872, 10.015, 22.005], [9.739, 9.5, 17.727], [8.148, 2.68, 18.259], [1.008, 4.594, 19.87], [9.169, 2.295, 16.444], [7.758, 7.131, 20.168], [7.872, 4.767, 21.995], [0.87, 6.201, 23.522], [2.767, 6.626, 17.795], [4.371, 0.958, 23.522], [6.118, 3.357, 21.508], [6.118, 8.604, 21.522], [2.779, 1.356, 18.846], [0.366, 1.164, 16.392], [0.871, 0.957, 23.524], [0.873, 3.396, 23.462], [7.914, 9.718, 19.886], [2.621, 7.348, 23.101], [4.299, 4.335, 19.638], [7.876, 6.201, 23.525], [9.62, 0.624, 21.714], [6.123, 0.63, 21.711], [10.194, 3.939, 17.164], [5.41, 3.49, 17.212], [2.944, 3.766, 17.404], [0.899, 7.432, 19.513], [9.622, 5.879, 21.707], [9.619, 8.601, 21.52], [4.37, 6.202, 23.521], [6.355, 3.308, 19.068], [7.869, 10.015, 22.007], [6.121, 2.105, 23.092], [10.342, 2.548, 12.122], [2.414, 3.225, 19.394], [0.619, 9.915, 19.903], [4.008, 1.344, 16.399], [2.621, 2.106, 23.091], [4.433, 9.602, 19.863], [2.619, 5.881, 21.706], [4.874, 5.837, 15.827], [0.49, 2.214, 19.059], [7.976, 9.429, 16.728], [7.871, 0.956, 23.527], [9.622, 7.347, 23.101], [0.871, 8.642, 23.477], [6.122, 7.35, 23.103], [4.736, 7.152, 19.176], [7.866, 8.641, 23.478], [6.535, 5.414, 18.153], [9.28, 5.271, 15.397], [9.336, 9.954, 9.987], [4.24, 0.493, 14.479], [6.917, 6.734, 15.722], [8.69, 3.239, 14.847], [1.494, 1.24, 14.592], [6.776, 1.971, 14.431], [7.559, 10.183, 12.8], [4.935, 2.976, 10.699], [0.904, 5.77, 17.257], [6.033, 9.613, 17.601], [7.868, 0.756, 16.087]]}, "structure_after_r2SCAN": {"cell_angstrom": [10.5, 10.5, 29.0], "elements": "O Si O O O O Si O O O Si O O O Si O O Si O Si O Si O O O Si O Si Si O Si Si O O O O Si O O O O O Si O O O O O Si Si Si Si O O O O O O O O Si O O Si Si Si O O Si O Si O O Hf O Hf Hf Hf Hf O Hf O Hf Hf O O Hf O Hf O Hf O Hf O O Hf O O O Hf O Hf O O O O O O O O O O Hf O O O O O O O O O O O Hf Hf Hf O Hf O O Hf O O O O Hf O Hf O Hf O O O Ag Ag Ag Ag O Ag Ag O Ag Ag O O", "tags": "010100001001101001000101011101000010001111011110110101011011111010010011112211221221121212112222111112212221122121222111122212211112121112222121111111111111", "positions_angstrom": [[2.121, 7.28, 5.473], [6.48, 8.67, 10.197], [10.264, 1.556, 8.208], [4.333, 3.244, 14.928], [2.691, 8.242, 7.962], [8.355, 8.876, 7.028], [4.831, 10.38, 6.357], [0.05, 10.174, 6.247], [6.089, 1.719, 12.434], [6.27, 8.581, 8.596], [0.687, 0.964, 6.984], [10.347, 8.266, 12.234], [1.552, 2.603, 10.066], [10.127, 7.461, 5.844], [1.286, 7.997, 11.599], [0.096, 8.623, 8.26], [5.405, 4.219, 6.623], [5.137, 6.016, 10.378], [1.073, 3.748, 7.813], [0.381, 2.865, 8.967], [3.674, 9.359, 5.778], [9.086, 2.801, 11.246], [3.021, 3.514, 5.95], [7.801, 6.402, 12.873], [0.8, 4.905, 5.489], [4.93, 4.698, 14.521], [6.316, 4.42, 13.716], [4.558, 2.669, 16.458], [0.868, 6.426, 6.057], [4.192, 9.996, 12.509], [1.425, 3.586, 6.238], [3.498, 0.993, 8.579], [4.831, 1.484, 5.883], [4.603, 10.494, 7.949], [7.919, 8.241, 10.767], [6.742, 6.724, 6.866], [9.913, 8.779, 6.798], [4.023, 2.496, 8.182], [3.461, 0.718, 10.147], [1.951, 4.145, 12.215], [8.476, 4.275, 19.804], [8.275, 3.918, 12.015], [6.857, 8.356, 7.11], [3.657, 5.524, 10.838], [2.063, 6.88, 12.48], [9.617, 3.428, 9.812], [6.189, 5.105, 11.191], [1.055, 6.288, 7.676], [2.869, 5.494, 12.271], [7.184, 4.993, 12.488], [1.317, 7.613, 8.566], [8.352, 5.786, 18.754], [0.813, 2.128, 5.835], [8.129, 7.307, 17.764], [2.126, 0.716, 7.727], [1.908, 9.475, 11.336], [2.352, 1.469, 12.314], [6.137, 9.443, 6.114], [6.261, 10.236, 10.578], [1.269, 7.301, 10.117], [3.065, 0.093, 11.62], [8.272, 1.412, 10.968], [3.912, 5.389, 13.467], [5.452, 5.758, 7.236], [6.997, 0.605, 11.761], [3.242, 7.932, 6.445], [4.287, 6.706, 6.63], [5.336, 7.585, 10.691], [4.372, 2.923, 6.638], [5.309, 5.519, 8.843], [1.46, 2.696, 11.702], [9.874, 5.557, 18.234], [6.027, 1.288, 18.982], [8.504, 8.257, 12.925], [3.212, 3.004, 21.408], [4.962, 4.418, 21.894], [4.924, 5.272, 17.918], [10.308, 3.48, 19.064], [4.962, 9.665, 21.907], [6.716, 5.53, 21.613], [6.864, 8.21, 19.364], [10.211, 3.0, 21.412], [1.462, 4.415, 21.894], [3.235, 7.774, 19.211], [3.15, 9.199, 17.761], [3.212, 0.278, 21.611], [10.23, 7.958, 19.386], [4.961, 8.291, 23.379], [1.541, 0.044, 18.121], [8.458, 3.043, 23.366], [4.946, -0.07, 18.092], [8.584, 8.251, 14.912], [10.213, 1.749, 22.995], [3.211, 8.252, 21.424], [4.959, 3.046, 23.364], [1.463, 9.664, 21.907], [10.319, 9.141, 17.65], [8.674, 2.383, 18.139], [1.567, 4.23, 19.765], [9.661, 2.035, 16.355], [8.379, 6.801, 20.03], [8.464, 4.416, 21.897], [1.462, 5.85, 23.424], [3.278, 6.331, 17.758], [4.963, 0.607, 23.424], [6.709, 3.006, 21.41], [6.71, 8.253, 21.424], [3.313, 1.007, 18.731], [0.848, 0.821, 16.31], [1.463, 0.606, 23.425], [1.465, 3.044, 23.364], [8.475, 9.382, 19.738], [3.212, 6.997, 23.003], [4.865, 3.98, 19.581], [8.468, 5.85, 23.427], [10.212, 0.273, 21.616], [6.714, 0.278, 21.613], [10.878, 3.484, 17.114], [5.933, 3.217, 17.083], [3.466, 3.44, 17.398], [1.426, 7.009, 19.457], [10.214, 5.528, 21.609], [10.21, 8.249, 21.422], [4.962, 5.851, 23.423], [6.878, 3.009, 19.004], [8.461, 9.663, 21.909], [6.713, 1.754, 22.994], [10.425, 2.422, 12.09], [2.962, 2.845, 19.347], [1.288, 9.495, 19.792], [4.543, 1.057, 16.312], [3.213, 1.754, 22.993], [5.003, 9.302, 19.766], [3.211, 5.53, 21.608], [5.165, 5.612, 15.806], [1.027, 1.801, 19.052], [8.514, 9.176, 16.729], [8.463, 0.604, 23.429], [10.214, 6.996, 23.003], [1.462, 8.291, 23.379], [6.714, 6.999, 23.004], [5.241, 6.845, 19.156], [8.458, 8.29, 23.38], [7.02, 5.091, 18.118], [9.367, 5.082, 15.926], [9.43, 9.904, 10.122], [4.643, 0.289, 14.362], [7.06, 6.705, 15.698], [9.038, 3.144, 14.905], [1.932, 1.102, 14.566], [7.154, 1.873, 14.537], [7.679, 10.072, 12.801], [4.871, 2.934, 11.131], [1.536, 5.357, 17.034], [6.576, 9.302, 17.514], [8.407, 0.456, 15.984]]}, "run_times": ["melt and quench of 2 cells with the learned potential PET-MAD, 64 runs (156 atoms): 2,082 to 5,046 s each on 4 vCPUs (AMD EPYC, Intel Xeon).", "r²SCAN relaxation, 124 runs (156 atoms): 103 to 966 s each on 16 vCPUs (AMD EPYC, Intel Xeon).", "HSE06 single point, 4 runs (156 atoms): 426 to 676 s each on 16 vCPUs (AMD EPYC, Intel Xeon)."]}